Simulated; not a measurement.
{"formula": "MnIn(BF4)F2", "space_group": "C2", "property": "electric field gradients and quadrupole couplings", "method": {"name": "r²SCAN+U (U = 1.7 eV on Mn)", "program": "dft", "known_error": "In our tests on 74 crystals, none a known magnet or with a U, 83 quadrupole couplings lay typically 10% from the measured ones, but small ones can be far off, and in four salts with nearly degenerate d orbitals Fe's Mössbauer splittings were mostly 1.6 to 3 times too large."}, "notes": ["The gradients are for atoms at rest. Vzz is the tensor's principal value of largest size. A coupling is the size of eQVzz/h, for the isotope's tabulated quadrupole moment Q (Stone, IAEA, INDC(NDS)-0833, 2021). A site's number counts its element's sites in the structure's order.", "Spin–orbit coupling is left out, which can move the gradients at and beside In. In our tests it moved some heavy elements' by next to nothing, and Bi's in Bi₂Se₃ by over half.", "The gradients are those of the magnetic state, whose order, uneven filling of the orbitals or slight distortion can give a site a gradient or an asymmetry that the structure's symmetry forbids. Where it makes a site's atoms differ, the largest is given. An NQR line leaves out the hyperfine field of that order, which would split it.", "The remaining notes are on the crystal's structure and ground state.", "In our tests on five chlorides and bromides, the gap in r²SCAN with a U was up to 1.5 eV too narrow. We have tested no fluoride, whose gap may be several eV too narrow.", "r²SCAN+U can choose the wrong magnetic order, or give one to a crystal that really has none."], "caution": "The crystal's structure or ground state is in some doubt; see the notes after the results.", "structure": {"cell": {"a": 5.193, "b": 9.758, "c": 6.492, "beta": 103.93}, "sites": [["Mn", "2a", 0, 0, 0], ["In", "2b", 0, 0.6518, 0.5], ["B", "2a", 0, 0.3004, 0], ["F", "4c", 0.1141, 0.214, 0.8731], ["F", "4c", 0.1992, 0.3829, 0.1244], ["F", "4c", 0.2428, 0.4958, 0.7261]], "relaxed_in": "r²SCAN+U (U = 1.7 eV on Mn)", "starting_structure": "a calculated one from the Alexandria database"}, "values": {"sites": {"Mn": {"Vzz_1e21_V_per_m2": -12.7, "asymmetry": 0.13, "isotope": "55Mn", "quadrupole_coupling_size_MHz": 102, "highest_NQR_line_MHz": 30.4}, "In": {"Vzz_1e21_V_per_m2": 13.4, "asymmetry": 0.36, "Vzz_axis": "at 90° to its shortest bond (to F)", "isotope": "115In", "quadrupole_coupling_size_MHz": 250, "highest_NQR_line_MHz": 41.2}, "B": {"Vzz_1e21_V_per_m2": 0.105, "asymmetry": 0.11, "isotope": "11B", "quadrupole_coupling_size_MHz": 0.103, "highest_NQR_line_MHz": 0.051}, "F1": {"Vzz_1e21_V_per_m2": 13.9, "asymmetry": 0.22}, "F2": {"Vzz_1e21_V_per_m2": 14.9, "asymmetry": 0.19}, "F3": {"Vzz_1e21_V_per_m2": 6.97, "asymmetry": 0.22}}}, "ground_state": {"method": "r²SCAN+U", "program": "dft", "energy_above_hull_meV_per_atom": 120, "magnetic_order": "ferromagnetic", "kind_of_order_is_decided_in_this_method": false}, "notes_on_the_results": {"notes": ["By Löwdin's projections, In's p orbital along the axis of Vzz holds 0.10 electrons, and the two across it 0.21 each on average. These counts move charge from anions to cations, so they compare only between sites with like neighbours, and to about 0.03 electron. In our tests an imbalance of under 0.2 electron followed the gradient poorly.", "The remaining notes are on the crystal's structure and ground state.", "The magnetic order is undecided, since the lowest states are too close to rank with confidence.", "The gap depends on the order: in r²SCAN+U and on the same k-points, another state, with opposed spins and no net moment, has a gap that is 0.08 eV wider."]}, "run_times": {"this_property": ["r²SCAN+U single point with electric field gradients (9 atoms, 294 k-points, spin-polarised): 24 s on 16 vCPUs (AMD EPYC).", "r²SCAN+U single point (9 atoms, 294 k-points, spin-polarised): 29 s on 16 vCPUs (AMD EPYC).", "Together these used 14 vCPU-minutes."]}}